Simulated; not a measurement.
{"formula": "Cu3SbS4", "space_group": "I-42m", "property": "dilute substitutional solute", "of": {"solute": "Mn"}, "method": {"name": "r²SCAN supercell, relaxed in a fixed cell and corrected for its strain", "program": "dft", "known_error": "In pure non-magnetic metals, plain r²SCAN missed 22 measured heats of solution by 0.13 eV on average and up to 0.5, 32 changes of volume by 0.6 Å³ and up to 3.8, with transition metals' the worst, and 18 bindings with a vacancy by 0.07 eV and up to 0.2, and all three heats at saturation were 0.3 to 0.7 eV too high; no compound was checked."}, "notes": ["One atom of Mn took the place of one of Sb or Cu or S in a supercell of 48 atoms that repeats every 10.0 Å, and the atoms were relaxed in the fixed cell. Each of four unlike sites was calculated.", "An element's sites are numbered in the order in which the structure lists them.", "The values leave out spin–orbit coupling.", "The remaining notes are on the crystal's structure and ground state.", "r²SCAN puts Cu's and Ag's filled d levels too high, so such a compound's gap is typically 0.6 to 1.1 eV too narrow, and can close."], "caution": "Some of these results are doubtful; see the notes after them.", "structure": {"cell": {"a": 5.373, "c": 10.735}, "sites": [["Cu", "2a", 0, 0, 0], ["Cu", "4d", 0, 0.5, 0.25], ["Sb", "2b", 0, 0, 0.5], ["S", "8i", 0.2383, 0.2383, 0.1317]], "relaxed_in": "r²SCAN", "starting_structure": "a measured one from the Crystallography Open Database"}, "values": {"replaces": "Sb", "heat_of_solution_from_its_element_eV": -2.36, "chemical_potential_of_the_replaced_atom_for_that_heat_from_its_element_eV": -0.85, "heat_of_solution_at_saturation_eV": 0.1, "change_of_volume_Å3_per_solute_atom": -12.1, "solute_moment_μB": 3.7}, "ground_state": {"method": "r²SCAN", "program": "dft", "energy_above_hull_meV_per_atom": 15, "magnetic_order": "none"}, "notes_on_the_results": {"notes": ["Its heat of solution on Sb is −2.36 eV, counted from antiferromagnetic δ-Mn (space group Im-3m, lower in r²SCAN than its usual form), so dissolving it gives off heat. That is for the growth of the host that favours the solute most, with a chemical potential, counted from the element at 0 K, of −0.85 eV for Sb, in equilibrium with elemental S, solid Cu₉Sb₄S₁₂ (structure by analogy) and solid CuS from our own calculations. The heat would be −1.45 eV on Cu2, −1.44 eV on Cu1 and 0.52 eV on S, in the growth that favours each. At saturation the heat on Sb is 0.10 eV, with chemical potentials, counted from the elements at 0 K, of −2.47 eV for Mn and −0.85 eV for Sb, in equilibrium with elemental S, solid Cu₉Sb₄S₁₂ (structure by analogy), solid CuS from our own calculations and solid CuMn₂S₄ (structure by analogy). That heat depends on how stable solid Cu₉Sb₄S₁₂, solid CuS and solid CuMn₂S₄ really are, for which only a predicted structure was used. The higher the heat at saturation, the less dissolves.", "With the Mn on Sb, relaxing moves the nearest atoms: 4 S by 0.11 Å inwards. The Mn stays on the site, and as nearest neighbours has 4 S at 2.33 Å. By the cell's stress and the host's bulk modulus, each atom of Mn would shrink the crystal by 12.1 Å³, or 63% of a mean atom's volume. For the fixed cell's strain, 0.02 eV has been taken off its energy there. For a large misfit, larger cells changed the heats by up to 0.2 eV in our three tests, and may change them by more. The Mn has a moment of 3.70 μB. A real solute's may fluctuate or be screened, which this calculation can't show, and its size and heat depend on it. The cell has a net moment of 2.92 μB, along the solute's.", "On Cu2 the Mn would change the volume by +11.6 Å³, has a moment of 4.07 μB, and has 4 S at 2.38 Å. On Cu1 it would change the volume by +11.5 Å³, has a moment of 4.06 μB, and has 4 S at 2.38 Å.", "With the Mn on S, a check fails. With the atom put back, the supercell doesn't return to the crystal's state, but stays 0.66 eV above it. That bears only on a much dearer site's figure.", "No site between the atoms was calculated. Each cell was relaxed again after the Mn had been pushed 0.3 Å off its place, so that no symmetry could hold it. That lowered the cell's energy by 0.63 eV for the lone Mn on S, and the results above are for that form. A lower form may still have been missed. Zero-point motion and the entropy of vibrations are left out."]}, "run_times": {"this_property": ["Choice of a supercell: 2 s on 16 vCPUs (Intel Xeon).", "r²SCAN single point (8 atoms, 1,050 k-points): 47 s on 16 vCPUs (AMD EPYC).", "r²SCAN single point, 13 runs: from 28 s (8 atoms, 1,050 k-points) to 7.7 min (48 atoms, 175 k-points, spin-polarised) on 16 vCPUs (AMD EPYC), summing to 47 min.", "r²SCAN relaxation in a fixed cell, 17 runs (48 atoms, 3×3×3 k-mesh): from 57 s (4 steps) to 7.2 min (spin-polarised, 17 steps) on 16 vCPUs (AMD EPYC), summing to 43 min.", "Together these used 24 vCPU-hours.", "Its runs, timed or not, include those on the perfect crystal, but not any shared ones behind its elements' energies and its competing phases."]}}